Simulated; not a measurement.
{"material": "amorphous Ga₃₂Sn₃₀Zn₂₁Zr₁₇ oxide", "nominal_atomic_percent": {"Ga": 12.17, "O": 61.98, "Sn": 11.41, "Zn": 7.98, "Zr": 6.46}, "how_its_cells_were_made": "The learned potential PET-MAD-S 1.6 cooled 6 melts of about 100 atoms (starting temperature 3100 to 3800 K) at 68 to 84 K/ps, with its pressure corrected to DFT's, to 45% of their starting temperature, and then to 300 K in a few ps. VASP, in r²SCAN+rVV10 without spin, then relaxed each glass's atoms and volume at 0 K. Springs kept the hot anions from pairing. So fast a quench leaves more disorder than a real glass has, and the composition may really crystallise or unmix.", "cell": "Number 5 of 6. One cell's values scatter about the glass's.", "atoms_in_the_cell": {"Ga": 12, "O": 62, "Sn": 12, "Zn": 8, "Zr": 6}, "structure": {"method": "A learned potential's quench, last relaxed in r²SCAN+rVV10 by our DFT code.", "cubic_cell_side_angstrom": 10.752, "positions_angstrom": {"Ga": [[9.89, 6.31, 8.34], [10.7, 0.46, 10.63], [8.06, 1.83, 4.72], [8.19, 4.89, 5.97], [4.75, 7.2, 2.41], [1.27, 5.72, 2.15], [6.91, 7.68, 9.14], [0.68, 10.65, 4.65], [4.2, 8.89, 7.8], [8.59, 0.0, 2.01], [9.1, 4.48, 3.02], [2.11, 6.79, 7.37]], "O": [[3.66, 8.32, 1.43], [8.35, 7.47, 7.84], [3.46, 9.51, 9.42], [0.01, 4.39, 2.11], [8.18, 7.1, 10.55], [5.67, 3.72, 0.0], [10.75, 7.56, 9.54], [6.04, 8.35, 3.05], [9.24, 9.92, 10.42], [4.49, 1.33, 10.72], [8.46, 4.0, 10.44], [0.55, 7.38, 1.77], [9.75, 10.45, 5.38], [3.88, 1.98, 7.45], [0.41, 6.46, 6.93], [5.43, 7.55, 7.87], [7.18, 5.98, 4.74], [5.25, 10.72, 2.13], [7.22, 3.53, 5.1], [8.91, 4.79, 7.65], [7.24, 9.03, 5.14], [1.02, 1.65, 3.94], [6.29, 9.4, 9.96], [2.44, 2.85, 2.03], [9.5, 2.64, 3.53], [4.52, 3.69, 4.86], [1.49, 9.26, 3.87], [9.24, 2.05, 6.16], [10.38, 0.51, 1.82], [1.31, 0.74, 6.23], [0.9, 0.29, 9.02], [3.95, 0.53, 4.3], [9.78, 4.75, 4.87], [0.17, 5.02, 9.4], [4.75, 10.02, 6.48], [0.22, 2.34, 0.07], [5.99, 6.17, 9.86], [2.69, 0.04, 1.43], [7.63, 0.96, 0.73], [9.46, 7.65, 4.89], [1.83, 3.84, 5.89], [7.58, 0.54, 3.44], [0.35, 2.7, 7.69], [2.87, 6.65, 9.06], [1.62, 5.95, 3.96], [9.22, 1.44, 9.07], [5.67, 5.72, 1.83], [6.38, 1.35, 8.64], [3.32, 4.02, 9.18], [7.45, 3.92, 2.29], [8.11, 10.32, 7.65], [5.08, 2.9, 2.48], [3.53, 5.92, 6.63], [2.44, 8.6, 7.22], [4.37, 6.08, 3.84], [6.38, 1.17, 5.47], [8.78, 8.91, 2.17], [8.57, 6.2, 2.3], [5.67, 4.06, 7.81], [10.57, 9.3, 7.51], [2.69, 5.47, 1.08], [0.82, 9.42, 0.29]], "Sn": [[4.48, 10.1, 0.3], [7.88, 7.63, 3.63], [3.72, 1.4, 2.53], [9.87, 3.36, 9.25], [7.67, 0.19, 9.64], [8.86, 8.86, 6.4], [0.44, 2.38, 2.09], [9.77, 8.09, 0.52], [3.09, 5.03, 4.93], [4.64, 5.68, 8.44], [1.82, 9.05, 1.97], [4.91, 2.6, 9.19]], "Zn": [[6.53, 2.38, 1.24], [6.34, 0.17, 7.09], [3.28, 0.61, 6.16], [1.93, 5.26, 10.07], [5.48, 2.8, 6.27], [4.06, 4.13, 1.14], [2.25, 3.04, 7.73], [0.11, 6.45, 5.03]], "Zr": [[0.12, 2.93, 5.35], [5.86, 10.3, 4.14], [1.28, 9.1, 8.92], [5.95, 4.57, 3.65], [7.28, 5.3, 0.52], [10.26, 0.62, 7.39]]}}, "density": {"method": "The volume that VASP's r²SCAN+rVV10 gave after the learned potential's quench.", "known_error": "It was 4% from the measured density (root mean square) in 45 oxide glasses and dense films.", "g_per_cm3": 5.78}, "thermal_conductivity": {"method": "Calculated by the harmonic theory of Allen and Feldman, in r²SCAN+rVV10 without spin, by our plane-wave PAW DFT code. That relaxed the cell's atoms again at its volume, to 0.003 eV/Å, and found its force constants by perturbation theory, at 500 eV and Γ. They were interpolated to 4×4×4 wavevectors, with the long-ranged forces of the Born charges. A mode's diffusivity sums its couplings to the others by the heat flux, and we gave that sum's delta function a Gaussian's standard deviation of 1.1 meV, which is four spacings of the lower half of the modes. The modes have Bose–Einstein statistics, and the structure is frozen at every temperature. Anharmonicity, the long free paths of sound waves, any electrons' heat and a film's interfaces are left out.", "known_error": "It usually reads low, and it failed its check on films. For about 55 bulk oxide glasses at room temperature, it gave a median 0.8 of the measured value, and 0.65 to 1.1 for eight in ten. About a quarter of those were measured as diffusivities, which we multiplied by our own heat capacities. For 19 oxide and nitride films the median was 0.8 too, but that range was 0.5 to 1.6, and it predicted the changes between one laboratory's films no better than assuming none. In–Zn and In–Ga–Zn oxides read 0.45 to 0.75, and no oxide of Hf or Zr could be checked. Other temperatures are nearly unchecked, and the cold values can be much lower still, as Si₃N₄'s was at 100 K.", "at_300_k_w_per_m_k": 0.857, "along_x_y_and_z_at_300_k_w_per_m_k": [0.853, 0.875, 0.843], "by_temperature_w_per_m_k": {"100 K": 0.449, "150 K": 0.609, "200 K": 0.721, "250 K": 0.801, "300 K": 0.857, "400 K": 0.927, "500 K": 0.966, "600 K": 0.989}}, "dielectric_response": {"method": "Perturbation theory in r²SCAN+rVV10 by our DFT code, on a shifted 2×2×2 mesh, with the ions' part from the harmonic modes at Γ. One soft mode can dominate that part in a cell.", "known_error": "These weren't themselves checked against measurements. In 356 oxide cells both constants were a median 2% above those of a method in VASP, whose static constant erred by about 25% against measured oxides. That one was 1.6 to 1.8 times too high for five of nine films with much La or Zr, and only 0.4 to 0.6 of the four highest measured constants, those of Nb₂O₅, SrTa₂O₆, LaLuO₃ and a bismuth borate.", "electronic_dielectric_constant": 4.04, "static_dielectric_constant": 13.3, "mean_born_charges_e": {"Ga": 2.98, "O": -2.11, "Sn": 4.11, "Zn": 2.17, "Zr": 4.75}}, "run_times": ["r²SCAN+rVV10 relaxation, perturbation theory with a field and Allen–Feldman sums in our DFT code (100 atoms): 646 s on 16 vCPUs (AMD EPYC)."]}